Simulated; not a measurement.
{"formula": "Zr2AlSi2", "space_group": "Immm", "property": "relaxed structure and formation energy", "method": {"name": "r²SCAN", "program": "dft", "known_error": "On alloys and other crystals with few anions or none in our tests, it missed measured formation enthalpies by 0.05 eV per atom and volumes by 1.5% on average. Its competing phases and elements may have used any of our builds. Put on one zero, their energies agreed within 0.13 meV per atom in nine of ten, but about one magnetic run in fifty ended in another state."}, "notes": ["A learned potential took the relaxation's first steps, and DFT finished it. No distortion of lower symmetry was looked for, except any that an order of spins or orbitals brings, so the crystal may be unstable against one.", "The hull is built from a list of measured and predicted phases of these elements, in the same method. Most of those were relaxed by a learned potential and then loosely by DFT, which in a few left the potential's cell as it was.", "In our tests the cohesive energies of 22 transition metals missed by 0.4 eV per atom on average, and a compound carries its elements' errors in proportion.", "The states at the Fermi level are averaged over about 0.1 eV.", "The formation energy is relative to ω-Zr (lower in r²SCAN than its usual form), fcc Al and diamond Si.", "Our list of phases has no other structure of this formula, so none was compared."], "values": {"formation_energy_eV_per_atom": -0.791, "energy_above_hull_meV_per_atom": 4, "cohesive_energy_eV_per_atom": 5.65, "band_gap_eV": 0.0, "states_at_fermi_level_per_eV_per_atom": 0.41, "unenhanced_sommerfeld_coefficient_mJ_per_K2_per_mol_of_atoms": 0.96, "density_g_per_cm3": 5.14, "volume_Å3_per_atom": 17.17, "magnetic_order": "none", "dimensions_of_bonding": 3, "is_polar": false, "nearest_neighbours_Å": {"Si–Si": 2.38, "Al–Si": 2.52, "Zr–Si": 2.81}, "neighbours": {"Zr": "6 Si at 2.81 Å, 4 Al (2 at 3.01 and 2 at 3.25 Å) and 5 Zr (1 at 3.31 and 4 at 3.47 Å)", "Al": "4 Si at 2.52 Å and 8 Zr (4 at 3.01 and 4 at 3.25 Å)", "Si": "1 Si at 2.38 Å, 2 Al at 2.52 Å and 6 Zr at 2.81 Å"}, "shortest_distances_of_other_pairs_Å": {"Al–Al": 3.87}, "lowest_mixture_of_other_formulas": [{"formula": "ZrSi", "space_group": "Cmcm", "share_of_atoms": 0.533, "formation_energy_eV_per_atom": -0.98, "structure_is_from": "the Materials Project"}, {"formula": "ZrAl3", "space_group": "I4/mmm", "share_of_atoms": 0.267, "formation_energy_eV_per_atom": -0.525, "structure_is_from": "the Materials Project"}, {"formula": "ZrSi2", "space_group": "Cmcm", "share_of_atoms": 0.2, "formation_energy_eV_per_atom": -0.658, "structure_is_from": "the Materials Project"}], "energy_above_that_mixture_meV_per_atom": 4}, "structure": {"cell": {"a": 3.873, "b": 5.6, "c": 7.916}, "sites": [["Zr", "4i", 0, 0, 0.2909], ["Al", "2b", 0, 0.5, 0.5], ["Si", "4g", 0, 0.2872, 0]], "relaxed_in": "r²SCAN", "before_relaxation": {"source": "a calculated one, made by putting other elements into a structure from the Materials Project or the Crystallography Open Database and relaxing it with the learned potential PET-OMat", "space_group": "Immm", "cell": {"a": 3.878, "b": 5.582, "c": 8.004}, "sites": [["Zr", "4i", 0, 0, 0.2893], ["Al", "2b", 0, 0.5, 0.5], ["Si", "4g", 0, 0.2899, 0]]}}, "notes_on_the_results": {"notes": ["The relaxed crystal is itself among the listed phases, one from Alexandria.", "No lower state came from starting with parallel spins."]}, "run_times": {"relaxation_and_ground_state": ["The learned potential PET-MAD, first guess at the structure, which DFT may not use (5 atoms): 17 s on 4 vCPUs (AMD EPYC).", "r²SCAN single point, 5 runs (5 atoms): from 7 s (128 k-points, spin-polarised) to 12 s (1,215 k-points) on 4 vCPUs (AMD EPYC), summing to 42 s.", "r²SCAN relaxation (5 atoms, 576 k-points, 6 steps): 14 s on 4 vCPUs (AMD EPYC).", "r²SCAN single point with band energies (5 atoms, 576 k-points, bands at 356 k-points): 11 s on 4 vCPUs (AMD EPYC).", "Together these used 5.6 vCPU-minutes."]}}